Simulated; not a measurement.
{"property": "capture of carriers at a defect's level", "host": "β-Si₃N₄", "formula": "Si3N4", "space_group": "P6_3/m", "defect": "Mg on a site of Si next to a vacancy of N", "symbol": "Mg_Si–v_N", "level": "(-1/-2)", "lies_on": "site 1 of N's 2 kinds (3 Si at a mean 1.73 Å in the crystal)", "series": ["Capture at the levels of Mg_Si–v_N in β-Si₃N₄", "Capture at the (-1/-2) level of Mg_Si in β-Si₃N₄, alone and with a neighbouring defect", "Capture at the (-1/-2) level of v_N in β-Si₃N₄, alone and with a neighbouring defect"], "method": "Every value is calculated by DFT, and not measured, in our plane-wave PAW DFT code. Each is under its method's name: the screened hybrid HSE06; DD-r²SCAN, which is r²SCAN with a share of 1/ε∞ = 0.248 of unscreened exact exchange; the middle-range hybrid HISS; or plain r²SCAN, whose gap is too narrow. The cell has 168 sites, on r²SCAN's lattice, with one mean-value k-point and smooth cutoffs centred on 480 eV (HSE06 and HISS) and 510 eV (DD-r²SCAN and r²SCAN). Each charge's start came from a search of many sites, shapes and spins in r²SCAN and HSE06, on an earlier build. HSE06 relaxed those starts. To find two states that a downhill path joins, one charge's structure is then given the other charge and relaxed. Each method relaxed both states at those spins, and followed each along the line through the minima, with closed shells kept unpolarised. Lower electronic states were searched for at both minima's structures, and not at the other points. The points take a looser SCF tolerance than the default, which moved a test's energy by under 0.2 meV. Where the carrier leaves its orbital on the defect, the difference of the two curves is extended as a straight line. Levels have Kumagai and Oba's correction (Phys. Rev. B 89, 195205), and count from that method's own band edges. The ions beyond the cell are added, as a second vibration that a point charge displaces, to the relaxation energies, Huang–Rhys factors, light, barriers and cross-sections. Cross-sections follow Alkauskas, Yan and Van de Walle (Phys. Rev. B 90, 075202), on each method's anharmonic curves. All take HSE06's electron–phonon coupling with the bands within 26 meV of the edge, uncorrected for the cell's charge, and a point charge's Sommerfeld factor at HSE06's harmonic mean mass. That analysis is by our own code. There is no spin–orbit coupling, dispersion term, vibrational entropy or narrowing of the gap by vibrations.", "lab_check": {"result": "This kind missed most of the marks that were set before it was compared with measurements. Only its levels passed. The figures are HSE06's, mostly for Si, Ge and GaN, and no gate oxide or silicon nitride was checked.", "levels": "Passed in HSE06 and DD-r²SCAN, and missed in the other two. 55 of 57 were found, and missed by 0.13 eV on average (10% of the gap), and by up to 0.67. DD-r²SCAN's missed by 0.13, HISS's by 0.18 and r²SCAN's by 0.28. Differences within a host missed by 0.14 eV, which is 90% of their mean size, though those over 0.2 eV had the right sign in 93% of pairs. The only three in oxides (Ga₂O₃ and ZnO) were all about 0.4 eV too shallow (34 to 71% of their depth). HSE06's gaps of GaN and AlN are 8% too narrow, and the other hybrids' 5 to 16% too wide. Oxides' gaps may be further off.", "relaxation_energies": "Missed. 20 were too large by 0.17 eV on average (53% of the measured mean), as an offset and not a factor, and the other hybrids' were larger still. In GaN about 0.07 eV of that comes from how the measured ones are defined. Changes within a host were good to 28%, and those over 0.1 eV had the right sign in 96% of pairs. Ten phonon energies were 37% too low, largely as they leave out the ions beyond the cell.", "light": "Missed. All 16 energies were too low, by 0.45 eV on average (17%; DD-r²SCAN's missed by 12% and HISS's by 11%) and by up to 1.3 in ZnO, though changes over 0.2 eV within a host all had the right sign. Ten widths in GaN were within 11% on average, but their order was unreliable.", "cross_sections": "Missed badly. 30 of 44 got a value. The 16 that release under three times their relaxation energy were off by a median factor of 10, and by up to 10⁵. The other 14 were off by a median factor of about 6,000, and by up to 10¹⁰ or more, nearly all too low, as were all 7 at attractive centres.", "barriers": "Missed. The cross-sections' own had a value for only 11, which missed by 0.02 eV on average, or as much as their size. Of the 16 classical barriers on the curves, 8 were under 0.1 eV, and the rest were 0.12 to 2.3 eV. So a high barrier or a small cross-section here doesn't show that the real capture is slow."}, "known_error": "A random sample, of 69 levels of 25 defects, was repeated in HSE06 in a cell about twice as large, at one k-point. In gaps over 2 eV the levels moved by 0.3% of the gap on average, the relaxation energies by 1.5% of their mean and the barriers by 5% of theirs. In narrower gaps those were 1.3%, 7% and 27%, the last mostly in a few cases. Cross-sections typically moved under twofold, but at worst by over 10⁵ (in Ge). By the later, fuller set of those repeats, about one in nine distances between the minima, and one in seven Huang–Rhys factors, moved by 10% or more. Searching 26 crossings in all coordinates changed their barriers by about 20% of their mean, and lowered 5 by over 0.1 eV. In a small cell, VASP's HSE06 repeated 172 sums of the two relaxation energies to 0.3% of their mean in the wider gaps, and to 0.5% in the narrower. In one more it ended in another electronic state, and was 55% higher. A barrier that rests on an extended curve is rough. Searching 61 defects again, with three times the random moves, found a lower state at 7 of their 183 stable charges (4%).", "definitions": "Q is the mass-weighted distance along the straight line from the higher charge's minimum (x = 0) to the lower's (x = 1). A charge's relaxation energy is its energy at the other's structure above its own minimum. Its phonon energy is from the cell's curvature along Q about that minimum, and its Huang–Rhys factor counts the phonons in its relaxation. A barrier on the curves is the least classical energy at which the two states meet, with the carrier at its band's edge. Tunnelling or a crossing off the line can make a real activation energy far lower, and a repulsive centre's field adds to it. Marcus's is (released − λ)²/4λ, for the mean relaxation energy λ, where the two are within twofold. A capture is inverted if it releases more than the final charge's relaxation energy. Light's energies are vertical ones, between the level and that band's edge. They're given where they lie in the gap and both charges keep the carrier on the defect, and don't show that it glows. A width is at half height, for a Gaussian. It takes one vibration along the line for all those in the cell, and so is narrower than they would give wherever soft and stiff ones both take part. A cross-section is for direct capture by many phonons alone, into one final structure, and is the coefficient over √(3kT/m), with the density-of-states mass. It leaves out capture through excited or hydrogen-like states, other vibrations, Auger capture and light, so a real one can be far larger. The carrier is taken to be in its band, though many oxides trap holes by themselves. A host's atom between the sites, with an empty site beside it, has sometimes just swung aside by about 1 Å, with its bonds whole. A small v is a vacancy.", "band_gap_eV": {"HSE06": 5.77, "DD-r²SCAN": 6.95, "HISS": 6.62, "r²SCAN": 4.99}, "level_above_valence_band_eV": {"HSE06": 4.33, "DD-r²SCAN": 4.85, "HISS": 4.89, "r²SCAN": 3.68}, "distance_between_the_minima_u½Å": {"HSE06": 2.19, "DD-r²SCAN": 2.18, "HISS": 2.25, "r²SCAN": 2.11}, "longest_move_of_an_atom_Å": {"HSE06": 0.25, "DD-r²SCAN": 0.24, "HISS": 0.24, "r²SCAN": 0.24}, "part_of_each_relaxation_energy_from_ions_beyond_the_cell_eV": 0.21, "states": [{"charge": -1, "net_spin_μB": 0, "structure_in_HSE06": "One Mg lies on a 4-fold site of Si, with 3 N at 1.94 to 1.95 Å. A 3-fold site of N is empty, 1.63 Å from the Mg.", "relaxation_energy_eV": {"HSE06": 0.96, "DD-r²SCAN": 0.99, "HISS": 1.04, "r²SCAN": 0.91}, "phonon_energy_meV": {"HSE06": 36, "DD-r²SCAN": 37, "HISS": 37, "r²SCAN": 36}, "Huang_Rhys_factor": {"HSE06": 23.0, "DD-r²SCAN": 23.0, "HISS": 24.0, "r²SCAN": 21.0}}, {"charge": -2, "net_spin_μB": 1, "structure_in_HSE06": "One Mg lies 0.32 Å from a 4-fold site of Si, with 3 N at 1.99 to 2.00 Å. A 3-fold site of N is empty, 1.42 Å from the Mg.", "relaxation_energy_eV": {"HSE06": 0.99, "DD-r²SCAN": 1.05, "HISS": 1.09, "r²SCAN": 0.95}, "phonon_energy_meV": {"HSE06": 38, "DD-r²SCAN": 40, "HISS": 40, "r²SCAN": 39}, "Huang_Rhys_factor": {"HSE06": 22.0, "DD-r²SCAN": 23.0, "HISS": 24.0, "r²SCAN": 21.0}}], "electron_capture": {"reaction": "Mg_Si–v_N(-1) + e⁻ → Mg_Si–v_N(-2)", "centre": "repulsive", "energy_released_eV": {"HSE06": 1.43, "DD-r²SCAN": 2.1, "HISS": 1.74, "r²SCAN": 1.31}, "barrier_rests_on_an_extended_curve_in": "DD-r²SCAN", "barrier_on_the_curves_eV": {"HSE06": 0.05, "r²SCAN": 0.04}, "Marcus's_barrier_eV": {"HSE06": 0.05, "DD-r²SCAN": 0.29, "HISS": 0.11, "r²SCAN": 0.04}, "emitted_light_eV": {"HSE06": 0.44, "DD-r²SCAN": 1.06, "HISS": 0.65, "r²SCAN": 0.36}, "its_width_at_0_K_eV": {"DD-r²SCAN": 0.57}, "absorbed_light_that_frees_the_carrier_eV": {"HSE06": 2.39, "DD-r²SCAN": 3.1, "HISS": 2.78, "r²SCAN": 2.22}, "direct_multiphonon_cross_section_at_300_K_cm²": {"HSE06": 7.6e-19, "DD-r²SCAN": 8.6e-21, "HISS": 2.7e-19, "r²SCAN": 1e-18}, "its_range_among_the_hybrids_in_decades": 1.9, "in_HSE06": {"coupling_eV_per_u½Å": 0.012, "coupling_taken_at": "Mg_Si–v_N(-2)", "Sommerfeld_factor_at_300_K": 0.0019, "coefficient_at_300_K_cm³_per_s": 1e-11, "cross_section_cm²": {"150 K": 9e-20, "450 K": 2.1e-18}, "its_activation_energy_near_300_K_eV": 0.07}}, "hole_capture": {"reaction": "Mg_Si–v_N(-2) + h⁺ → Mg_Si–v_N(-1)", "centre": "attractive", "energy_released_eV": {"HSE06": 4.33, "DD-r²SCAN": 4.85, "HISS": 4.89, "r²SCAN": 3.68}, "barrier_on_the_curves_eV": {"HSE06": "over 2.5", "DD-r²SCAN": "over 2.5", "HISS": "over 2.5", "r²SCAN": "over 2.5"}, "Marcus's_barrier_eV": {"HSE06": "over 2.5", "DD-r²SCAN": "over 2.5", "HISS": "over 2.5", "r²SCAN": 2.04}, "emitted_light_eV": {"HSE06": 3.38, "DD-r²SCAN": 3.85, "HISS": 3.85, "r²SCAN": 2.77}, "its_width_at_0_K_eV": {"HSE06": 0.54, "DD-r²SCAN": 0.55, "HISS": 0.56, "r²SCAN": 0.53}, "absorbed_light_that_frees_the_carrier_eV": {"HSE06": 5.33, "DD-r²SCAN": 5.9, "HISS": 5.98, "r²SCAN": 4.62}, "doubts_on_the_cross_section": "In HSE06 the capture releases over three times its relaxation energy, where one vibration gives far too little, and other routes usually take over. An attractive centre often captures much faster through its hydrogen-like states.", "direct_multiphonon_cross_section_at_300_K_cm²": {"HSE06": "under 1e-24", "DD-r²SCAN": "under 1e-24", "HISS": "under 1e-24", "r²SCAN": "under 1e-24"}, "in_HSE06": {"coupling_eV_per_u½Å": 0.044, "coupling_taken_at": "Mg_Si–v_N(-1)", "Sommerfeld_factor_at_300_K": 41.0}}, "agreement_between_methods": {"the_level_lies": {"in the gap's upper half": "HSE06, DD-r²SCAN, HISS and r²SCAN"}, "the_lower_barrier_on_the_curves_is": {"the electron's": "HSE06, DD-r²SCAN, HISS and r²SCAN"}, "the_electron's_capture_is": {"inverted": "HSE06, DD-r²SCAN, HISS and r²SCAN"}, "the_hole's_capture_is": {"inverted": "HSE06, DD-r²SCAN, HISS and r²SCAN"}, "range_of_λ_among_the_hybrids_as_percent_of_its_mean": 9}, "atoms_in_HSE06": {"orbital_that_takes_the_carrier": "By Löwdin's projections at x = 0.5 and one k-point, which can make like atoms differ, it has 33% on Si2 (mostly p), 33% on Si1 (mostly p) and 7% on N4 (mostly p), and 2% on the half of the atoms that is furthest from the defect.", "bonds_and_near_distances_that_change_most_Å_from_-1_to_-2": ["Si2–Mg1 2.931 → 2.718", "Si1–Mg1 2.830 → 2.642", "Si1–Si2 2.788 → 2.954", "N2–Mg1 1.938 → 1.991", "N1–Mg1 1.938 → 1.991", "Si4–N4 1.767 → 1.716", "N4–Si3 1.766 → 1.716", "N3–Mg1 1.953 → 2.002", "N5–Si2 1.737 → 1.784"], "shortest_distances_between_a_vacancy's_neighbours_Å": ["Si–Mg 2.83 → 2.64 (3.00 in the perfect crystal)", "Si–Mg 2.93 → 2.72 (3.00 in the perfect crystal)", "Si–Si 2.79 → 2.95 (3.00 in the perfect crystal)"], "columns": "atom | place at x = 0, in Å from the defect's middle | move to x = 1, in Å | moments at x = 0 and 1, in μB | Bader charges likewise", "nearest_atoms": ["Mg1 | -0.62 0.53 0.00 | 0.15 -0.16 0.00 | 0.00 0.09 | 1.69 1.68", "Si1 | 2.17 0.02 0.00 | 0.00 0.13 0.00 | 0.00 0.26 | 2.33 2.00", "Si2 | 0.47 -2.19 0.00 | -0.09 -0.02 0.00 | 0.00 0.27 | 2.36 2.02", "N1 | -0.72 1.56 1.64 | 0.01 -0.03 -0.04 | 0.00 0.00 | -2.38 -2.38", "N2 | -0.72 1.56 -1.64 | 0.01 -0.03 0.04 | 0.00 0.00 | -2.38 -2.38", "N3 | -2.20 -0.61 0.00 | -0.01 0.00 0.00 | 0.00 0.02 | -2.37 -2.37", "N4 | 1.95 1.78 0.00 | 0.19 0.16 0.00 | 0.00 0.08 | -2.38 -2.40", "N5 | 2.02 -2.97 0.00 | -0.03 -0.01 0.00 | 0.00 0.01 | -2.39 -2.39", "Si3 | 1.96 2.79 -1.45 | 0.04 0.06 0.00 | 0.00 0.01 | 3.18 3.19", "Si4 | 1.96 2.79 1.45 | 0.04 0.06 0.00 | 0.00 0.01 | 3.18 3.19"]}, "curves_in_HSE06": {"columns": "x | Q in u½Å | the cell's energy in eV above its own minimum, of Mg_Si–v_N(-1) | of Mg_Si–v_N(-2). Brackets mark a point that the curve leaves out, as one charge's electrons are changing their state there or before it, and a dash one that wasn't obtained.", "points": ["-1.92 | -4.21 | 2.597 | –", "-1.40 | -3.07 | 1.395 | (3.458)", "-0.91 | -1.99 | 0.596 | (2.476)", "-0.43 | -0.95 | 0.138 | 1.531", "0.00 | 0.00 | 0.000 | 0.786", "0.25 | 0.55 | 0.046 | 0.452", "0.50 | 1.10 | 0.186 | 0.205", "0.75 | 1.65 | 0.421 | 0.052", "1.00 | 2.19 | 0.750 | 0.000", "1.41 | 3.10 | 1.497 | 0.145", "1.83 | 4.02 | 2.523 | 0.604", "2.27 | 4.97 | 3.830 | 1.400", "2.72 | 5.97 | 5.474 | 2.596"]}, "host_crystal": {"primitive_cell_Å": ["0.0000 0.0000 -2.9061", "3.8027 -6.5865 0.0000", "-7.6055 0.0000 0.0000"], "supercell_matrix": [[0, 2, 1], [0, 1, -1], [-4, -1, 0]], "nearest_image_Å": 13.2, "means_over_directions_in_r²SCAN": {"optical_permittivity": 4.02, "static_permittivity": 7.75, "mean_longitudinal_optical_phonon_meV": 130}, "masses_of_one_band_and_valley_in_HSE06": {"electron": {"density_of_states": 0.71, "harmonic_mean": 0.47}, "hole": {"density_of_states": 1.0, "harmonic_mean": 0.96}}}, "run_times": ["HSE06 relaxation and search for lower electronic states in our DFT code, 3 runs (167 atoms): 19 to 20 s each on one H200.", "HSE06 in our DFT code: both charges' relaxations, the points of both curves, and the searches for lower electronic states (167 atoms): 134 s on one H200.", "HSE06 relaxation of the perfect supercell, and band edges in the primitive cell, in our DFT code (168 atoms): 27 s on one H200.", "HSE06 electron–phonon couplings with the band edges in our DFT code (167 atoms): 99 s on one H200.", "DD-r²SCAN in our DFT code: both charges' relaxations, the points of both curves, and the searches for lower electronic states (167 atoms): 159 s on one H200.", "DD-r²SCAN relaxation of the perfect supercell, and band edges in the primitive cell, in our DFT code (168 atoms): 17 s on one H200.", "HISS in our DFT code: both charges' relaxations, the points of both curves, and the searches for lower electronic states (167 atoms): 192 s on one H200.", "HISS relaxation of the perfect supercell, and band edges in the primitive cell, in our DFT code (168 atoms): 37 s on one H200.", "r²SCAN in our DFT code: both charges' relaxations, the points of both curves, and the searches for lower electronic states (167 atoms): 270 s on 32 vCPUs (AMD EPYC).", "r²SCAN relaxation of the perfect supercell, and band edges in the primitive cell, in our DFT code (168 atoms): 12 s on 32 vCPUs (AMD EPYC)."]}